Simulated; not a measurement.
{"formula": "KLi2TiCl6", "space_group": "P-1", "property": "Bader charges", "method": {"name": "r²SCAN+U+rVV10 (U = 1.4 eV on Ti), with Bader's analysis of the density", "program": "our DFT code", "known_error": "In our tests on over 100 crystals, our DFT code's and VASP's mean charges of an element differed by 0.01 e in the median, and by about 0.3 e at most, in perchlorates, where our DFT code's match a calculation with all the electrons."}, "notes": ["A Bader charge is not an oxidation state: in a salt it's usually smaller, and in an alloy it also counts how the atoms share the space.", "Our own script averages the atoms' charges, and gives any maximum of the density on a bond between two like atoms of a non-metal or metalloid to those atoms.", "The remaining notes are on the crystal's structure and ground state.", "The crystal's structure is within 0.1 Å of space group R-3.", "In our tests on five chlorides and bromides, the gap in r²SCAN with a U was up to 1.5 eV too narrow.", "r²SCAN+U+rVV10 can choose the wrong magnetic order, or give one to a crystal that really has none.", "A U can give moments to a compound with one d electron that really has none, as it does the metal SrVO₃, and VO₂, whose ions really pair.", "With a U, an order of the d orbitals can distort a crystal far more than it really does."], "caution": "The crystal's structure or ground state is in some doubt; see the notes after the results.", "structure": {"cell": {"a": 6.247, "b": 6.259, "c": 8.135, "alpha": 67.6, "beta": 67.48, "gamma": 60.48}, "sites": [["K", "1a", 0, 0, 0], ["Li", "2i", 0.1696, 0.17, 0.4863], ["Ti", "1h", 0.5, 0.5, 0.5], ["Cl", "2i", 0.1162, 0.439, 0.6906], ["Cl", "2i", 0.242, 0.8845, 0.3102], ["Cl", "2i", 0.4365, 0.756, 0.6902]], "relaxed_in": "r²SCAN+U+rVV10 (U = 1.4 eV on Ti)", "starting_structure": "a calculated one from the Alexandria database"}, "values": {"mean_charges_e": {"K": 0.88, "Li": 0.91, "Ti": 1.94, "Cl": -0.77}, "mean_basin_volumes_Å3": {"K": 21.5, "Li": 3.6, "Ti": 9.4, "Cl": 31.0}}, "ground_state": {"method": "r²SCAN+U+rVV10", "program": "our DFT code", "energy_above_hull_meV_per_atom": 10, "magnetic_order": "ferromagnetic", "kind_of_order_is_decided_in_this_method": false}, "notes_on_the_results": {"notes": ["The basins leave out 10% of the cell, where the density is under 0.001 electrons per bohr³.", "The remaining notes are on the crystal's structure and ground state.", "The crystal's relaxation began in space group R-3 with 10 atoms in the primitive cell, and didn't keep that symmetry.", "The magnetic order is undecided, since the lowest states are too close to rank with confidence.", "The gap depends on the order: in r²SCAN+U+rVV10 and on the same k-points, another state, with opposed spins and no net moment, has a gap that is 0.15 eV wider."]}, "run_times": {"this_property": ["Our DFT code, r²SCAN+U+rVV10 single point with Bader charges (10 atoms, 180 k-points, spin-polarised): 74 s on 16 vCPUs (Intel Xeon)."]}}